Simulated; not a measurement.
{"formula": "CuSbF6", "space_group": "P-31c", "property": "orbital make-up of the electronic states", "method": {"name": "r²SCAN, with Löwdin's projections of the states", "program": "our DFT code", "known_error": "In our tests on 61 crystals, our DFT code and VASP agreed within 0.05 eV on a centre and 1 point on a share nine times in ten, but another choice of orbitals often changes a share by 10 to 60% of itself, and typically moves a centre by 0.1 eV, or by 0.3 for an early metal's d and 0.7 for a metal's p."}, "notes": ["Our DFT code projects the states on free atoms' orbitals, made orthogonal by Löwdin's method, and our own script averages over energy, so counts and shares are approximate.", "A shell's centre is the mean energy of the middle 80% of its filled states, over all its element's atoms, and its marks are the means around their 10% and 90% points. Its count includes its share of the bonds, so a formally empty shell has one too.", "What a shell has below the lowest energy that is counted, as in the 2s bands of N, O and F, is left out, so its count can be short.", "Energies are from the Fermi level, and states are counted down to −12 eV, or −17 for Sb 5s. A shell may have gaps between its marks, so its centre is a mean and needn't be a level. Weight in a distant band can pull a mark far out, and the centre too.", "Densities of states are of both spins, and are converged to about 5%, except beside narrow peaks and in dips. Those at the Fermi level are averaged over about 0.1 eV, so beside a steep edge they take in its tail.", "The rest of the states lies in shells that aren't named, such as most elements' outer s, or in no orbital, as between the atoms. Most metals' empty p shells aren't projected on, so their neighbours' counts and shares take in part of that weight.", "These states are calculated without spin–orbit coupling, which would split Sb 5p.", "The remaining notes are on the crystal's structure and ground state.", "r²SCAN puts Cu's and Ag's filled d levels too high, so such a compound's gap is typically 1 to 2 eV too narrow, and can close."], "structure": {"cell": {"a": 5.157, "c": 9.758}, "sites": [["Cu", "2c", "1/3", "2/3", 0.25], ["Sb", "2b", 0, 0, 0], ["F", "12i", 0.0345, 0.3204, 0.1158]], "relaxed_in": "r²SCAN", "starting_structure": "a calculated one from the Alexandria database"}, "values": {"filled_shells": {"Cu 3d": {"electrons_per_atom": 9.7, "centre_eV": -0.52, "lower_mark_eV": -1.4, "upper_mark_eV": -0.1}, "Sb 5s": {"electrons_per_atom": 0.8, "centre_eV": -10.27, "lower_mark_eV": -11.7, "upper_mark_eV": -0.4}, "Sb 5p": {"electrons_per_atom": 0.8, "centre_eV": -8.41, "lower_mark_eV": -8.8, "upper_mark_eV": -6.4}, "F 2p": {"electrons_per_atom": 5.6, "centre_eV": -6.36, "lower_mark_eV": -8.8, "upper_mark_eV": -5.3}}, "states_at_the_fermi_level_per_eV_per_atom": null, "mean_states_per_eV_per_atom_in_ranges_from_the_fermi_level": {"−1.5 to 0 eV": 0.83, "−0.3 to 0 eV": 1.25, "0 to 0.3 eV": 0.026, "0 to 1.5 eV": 0.11}, "shares_at_the_fermi_level_percent": {"Cu 3d": 90, "F 2p": 7, "Sb 5s": 1, "the rest": 2}, "states_at_the_fermi_level_per_eV_per_atom_of_its_element": null}, "ground_state": {"method": "r²SCAN", "program": "our DFT code", "energy_above_hull_meV_per_atom": 62, "magnetic_order": "none"}, "notes_on_the_results": {"notes": ["No value is given for the states at the Fermi level, since the states vary too steeply with energy there for an average to describe them.", "Within 1.5 eV of the Fermi level the density of states, per eV and atom and averaged over about 0.1 eV, is highest (4.01) at −0.65 eV. It stays above half of that from −0.72 to −0.58 eV. Unaveraged, it is under 0.002, as in a gap or a very light band, from about −5.13 to −0.78 eV."]}, "run_times": {"this_property": ["Our DFT code, r²SCAN single point with density of states (16 atoms, 256 k-points, 1,575-point k-mesh for the density of states): 20 s on 16 vCPUs (AMD EPYC)."]}}